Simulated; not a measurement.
{"formula": "VOF", "space_group": "P2_1/c", "property": "magnetocrystalline anisotropy and orbital moments", "method": {"name": "r²SCAN with spin–orbit coupling, in the projected form, by second variation, without the spins' canting", "program": "dft", "known_error": "Our tests hardly cover such a crystal, and so don't give its error. r²SCAN has no unique form for spins that can tilt. On 60 random magnets with small cells, in the DFT code but with older PAW data and coarser k-meshes, the spin–orbit part in its multicollinear form, which we trust less, differed from the projected form's by a median of 21%, and had the other sign for 6."}, "notes": ["These values belong to the calculated collinear order, which may well not be the real one, and another order would have others.", "Spin–orbit coupling is added to the collinear state by second variation. In r²SCAN the spin moments within atomic spheres are V ±1.54 μB. This calculation leaves out the U, so its moments and gap differ from the ground state's. Without spin–orbit coupling, and on a rough k-mesh, the gap is about 1.8 eV.", "The anisotropy is for 0 K, and includes the dipolar energy. We haven't tested the orbital moments against measurements.", "The remaining notes are on the crystal's structure and ground state.", "In our tests on oxides, the gap in r²SCAN with a U missed measured ones by 0.5 eV on average, and was about as often too wide as too narrow.", "r²SCAN+U can choose the wrong magnetic order, or give one to a crystal that really has none."], "caution": "Some of these results are doubtful; see the notes after them.", "values": {"anisotropy_constant_MJ_per_m3": 0.048, "anisotropy_energy_meV_per_magnetic_atom": 0.0092, "easy_axis": "b", "hard_axis": "[1 0 0.27]", "direction_is_clear_of_the_known_error": false, "orbital_moments_μB": {"spins along b": {"V": -0.029}, "spins along [−0.07 0 1]": {"V": -0.028}}}, "structure": {"cell": {"a": 5.058, "b": 4.881, "c": 5.046, "beta": 101.95}, "sites": [["V", "4e", 0.1953, 0.0327, 0.2941], ["O", "4e", 0.0439, 0.7472, 0.5097], ["F", "4e", 0.4524, 0.2015, 0.6342]], "relaxed_in": "r²SCAN+U (U = 1 eV on V)", "starting_structure": "a calculated one from the Alexandria database"}, "ground_state": {"method": "r²SCAN+U", "program": "dft", "energy_above_hull_meV_per_atom": 15, "magnetic_order": "antiferromagnetic"}, "notes_on_the_results": {"notes": ["In the calculated order, spins are opposed in all of the V–V pairs at 3.11 Å and in all at 3.17 Å. The real crystal's pattern can be another.", "These values may be far off, even in sign, since it is an insulator whose V has 2 of one spin's d orbitals, and none of the other's, over 80% full.", "The easiest direction comes out as b. Spins along [−0.07 0 1] cost 0.0092 meV per magnetic atom more, and along [1 0 0.27], the hardest, 0.0443. The barrier between the first two is K = 0.048 MJ/m³, to within about 0.001 from the k-points and their smearing. K is less than semilocal functionals usually miss by in an insulator, so which direction is easier isn't settled.", "In meV per magnetic atom, the energy along [−0.07 0 1] less that along b is made of +0.0110 from spin–orbit coupling in second variation and −0.0018 from the dipolar fields between the atoms (without a sample's shape). Half the change in each element's spin–orbit energy is V +0.0106, O −0.0002, F +0.0006. That splits what two elements cause together equally between them, and would add up to the first part if second order were exact.", "Orbital moments are means over a site's atoms, projected on orthogonalised (Löwdin) atomic orbitals, in second variation, and positive where parallel to the atom's spin.", "The dipolar part is summed over the spin density of the run without spin–orbit coupling. It leaves out each atom's field on itself, taking an atom to be all the points that lie nearest to it. With touching spheres as the atoms, it would be −0.0015 meV per magnetic atom, in place of −0.0018.", "In its projected form, r²SCAN sees the spin density only along the direction that is being tested, so a tilt of the spins away from that direction has no exchange field. Symmetry lets the spins cant when they lie along some of these directions. The projected form leaves out the energy of that canting, which can exceed the whole anisotropy, and reverse its sign. Second variation in the multicollinear form, which includes canting but can also give an ion a false anisotropy, above all one of spin ½, would make the whole energy along [−0.07 0 1] less that along b +0.0031 meV per magnetic atom, in place of +0.0092.", "The finest k-mesh has 720 points, with a smearing of 0.05 eV. The directions are compared by their free energies at that smearing. The PAW data and the cutoff, of 627 eV, are the defaults of the DFT code.", "The remaining notes are on the crystal's structure and ground state.", "The crystal lies 15 meV per atom above another structure of this formula, one from our own calculations in space group Pmn2_1."]}, "run_times": {"this_property": ["r²SCAN single point (12 atoms, 90 k-points, spin-polarised): 16 s on 4 vCPUs (Intel Xeon).", "NumPy and SciPy, dipolar sum over the spin density: 6 s on 4 vCPUs (Intel Xeon).", "r²SCAN single point with force-theorem magnetic anisotropy, continued from the converged state, 2 runs (12 atoms, 90 k-points, 720-point k-mesh for the non-self-consistent bands, spin-polarised): 2.5 to 3.0 min each on 4 vCPUs (Intel Xeon).", "Together these used 23 vCPU-minutes."]}}